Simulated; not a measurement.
{"formula": "CaAgF4", "space_group": "I4/mcm", "property": "effective masses", "method": {"name": "r²SCAN without spin–orbit coupling or phonons, as the bare bands' conductivity masses, averaged over each edge's carriers at 300 K", "program": "The DFT code and BoltzTraP2 26.3.1", "known_error": "We have no test on magnets or on bands as narrow as its electrons' and holes', whose masses depend strongly on the functional, and whose real carriers often hop as small polarons."}, "notes": ["A carrier's mass is the harmonic mean over directions.", "The distance to the next band is the least at one k-point, among the states within 0.1 eV of the edge.", "Spin–orbit coupling splits a degenerate valence top, and can make the holes' density-of-states mass lighter.", "The moments are held in their order, which a real crystal may have lost at 300 K. Another order, even of nearly the same energy, can halve or double a heavy mass.", "Values are capped at 50 mₑ. A heavier mass is only rough, and the interpolation's noise can make it far too light.", "The remaining notes are on the crystal's structure and ground state.", "r²SCAN can choose the wrong magnetic order, or give one to a crystal that really has none."], "caution": "Some of these results are doubtful; see the notes after them.", "structure": {"cell": {"a": 5.49, "c": 10.884}, "sites": [["Ag", "4d", 0, 0.5, 0], ["Ca", "4a", 0, 0, 0.25], ["F", "16l", 0.1954, 0.6954, 0.1334]], "relaxed_in": "r²SCAN", "starting_structure": "a calculated one, made by putting other elements into a structure from the Materials Project or the Crystallography Open Database and relaxing it with the learned potential PET-OMat"}, "values": {"electron_mass_mₑ": "over 50", "electron_masses_by_direction_mₑ": {"in the ab plane": "over 50", "along c": 40}, "electron_density_of_states_mass_mₑ": 36, "effective_density_of_conduction_states_at_300_K_per_cm3": 5.5e+21, "distance_to_the_next_conduction_band_of_its_spin_eV": 0.0, "hole_mass_mₑ": "over 50", "hole_masses_by_direction_mₑ": {"in the ab plane": "over 50", "along c": "over 50"}, "hole_density_of_states_mass_mₑ": 34, "effective_density_of_valence_states_at_300_K_per_cm3": 5e+21, "distance_to_the_next_valence_band_of_its_spin_eV": 0.0}, "ground_state": {"method": "r²SCAN", "program": "dft", "energy_above_hull_meV_per_atom": 0, "magnetic_order": "antiferromagnetic"}, "notes_on_the_results": {"notes": ["Electrons: 96 mₑ in the ab plane and 40.5 along c, with a harmonic mean of 66. Their density-of-states mass, with all bands and valleys, is 36.4 mₑ. Two bands of one spin meet at the edge.", "Holes: 67 mₑ in the ab plane and 110 along c, with a harmonic mean of 77. Their density-of-states mass, with all bands and valleys, is 34.3 mₑ. Two bands of one spin meet at the edge.", "The gap of these bands, 1.41 eV, is well under HSE06's, 3.20, so their edges may be other states than the real ones, or have other shapes.", "The magnetic cell is twice as large as the crystal's primitive cell. That folds the bands, so the next band can be the same one, brought from another wavevector.", "The remaining notes are on the crystal's structure and ground state.", "Without a U, the gap in r²SCAN of a compound with moments on an open d shell can be several times too narrow."]}, "run_times": {"this_property": ["r²SCAN single point with band energies, 5 runs (24 atoms, 128 k-points, spin-polarised): from 9 s (bands at 1 k-point) to 86 s (bands at 320 k-points) on 16 vCPUs (AMD EPYC), summing to 3.6 min.", "BoltzTraP2, band interpolation and Boltzmann transport (24 atoms, 10 bands, 44 irreducible k-points): 4 s on 4 vCPUs (Intel Xeon).", "Together these used 58 vCPU-minutes."]}}